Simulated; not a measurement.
{"formula": "TlBiMg2O6", "space_group": "R3", "property": "Bader charges", "method": {"name": "r²SCAN, with Bader's analysis of the density", "program": "our DFT code", "known_error": "In our tests on over 100 crystals, our DFT code's and VASP's mean charges of an element differed by 0.01 e in the median, and by about 0.3 e at most, in perchlorates, where our DFT code's match a calculation with all the electrons."}, "notes": ["A Bader charge is not an oxidation state: in a salt it's usually smaller, and in an alloy it also counts how the atoms share the space.", "Our own script averages the atoms' charges, and gives any maximum of the density on a bond between two like atoms of a non-metal or metalloid to those atoms.", "The values leave out spin–orbit coupling.", "The remaining notes are on the crystal's structure and ground state.", "The gap in r²SCAN is typically 20 to 30% too narrow, by our tests."], "structure": {"cell": {"a": 5.401, "c": 14.38}, "sites": [["Tl", "3a", 0, 0, 0], ["Bi", "3a", 0, 0, 0.486], ["Mg", "3a", 0, 0, 0.2769], ["Mg", "3a", 0, 0, 0.7823], ["O", "9b", 0.0089, 0.6966, 0.878], ["O", "9b", 0.0278, 0.3951, 0.0485]], "relaxed_in": "r²SCAN", "starting_structure": "a calculated one from the Alexandria database"}, "values": {"mean_charges_e": {"Tl": 1.62, "Bi": 2.54, "Mg": 1.76, "O": -1.28}, "mean_basin_volumes_Å3": {"Tl": 15.8, "Bi": 13.2, "Mg": 4.7, "O": 13.8}}, "ground_state": {"method": "r²SCAN", "program": "our DFT code", "energy_above_hull_meV_per_atom": 0, "magnetic_order": "none"}, "run_times": {"this_property": ["Our DFT code, r²SCAN single point with Bader charges (10 atoms, 7×7×7 k-mesh): 26 s on 4 vCPUs (Intel Xeon)."]}}